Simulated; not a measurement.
{"formula": "C17H11N2O4Re", "space_group": "P-1", "property": "relaxed structure and formation energy", "method": {"name": "r²SCAN+rVV10", "program": "dft", "known_error": "On molecular and organic crystals with hydrogen in our tests, none with a Hubbard U, it put 14 formation energies 0.1 eV per atom below their measured enthalpies, and made volumes 5% too small, on average. Its competing phases and elements may have used any of our builds. Put on one zero, their energies agreed within 0.13 meV per atom in nine of ten, but about one magnetic run in fifty ended in another state."}, "notes": ["The values with spin–orbit coupling rest on a further run, with no atom moved. All the others leave it out.", "The hull is built from a list of measured and predicted phases of these elements, in the same method. Most of those were relaxed by a learned potential and then loosely by DFT, which in a few left the potential's cell as it was.", "In our tests the cohesive energies of 22 transition metals missed by 0.4 eV per atom on average, and a compound carries its elements' errors in proportion.", "The formation energy leaves out zero-point energy, which matters with so much hydrogen.", "The cohesive energy is relative to free atoms, and not to free molecules.", "An organic compound can lie far above the hull and still keep, since its bonds change only over high barriers.", "The groups are judged by their atoms' distances, and leave out bonds to metals.", "A label such as N1 counts that element's sites, in the structure's order.", "The formation energy is relative to N₂ molecules, H₂ molecules, hcp Re, graphite and O₂ molecules.", "Our list of phases has no other structure of this formula, so none was compared.", "In a crystal of molecules, the gap in r²SCAN+rVV10 was typically 35 to 45% narrower than by G₀W₀ in our tests."], "values": {"formation_energy_eV_per_atom": -0.222, "energy_above_hull_meV_per_atom": 207, "cohesive_energy_eV_per_atom": 5.53, "band_gap_eV": 2.11, "gap_is_direct": true, "least_direct_gap_eV": 2.11, "density_g_per_cm3": 2.19, "volume_Å3_per_atom": 10.7, "magnetic_order": "none", "formation_energy_with_spin_orbit_eV_per_atom": -0.219, "band_gap_with_spin_orbit_eV": 2.1, "least_direct_gap_with_spin_orbit_eV": 2.1, "covalent_groups_of_non_metals_per_formula_unit": {"C9H6NO": 1, "C5H5N": 1, "CO": 3}, "dimensions_of_bonding": 0, "is_polar": false, "nearest_neighbours_Å": {"H–C": 1.08, "C–O": 1.16, "N–C": 1.33, "C–C": 1.37, "Re–C": 1.9}, "neighbours": {"N1 and N2": "2 C at 1.33 to 1.37 Å (118 to 119° apart) and 1 Re at 2.18 to 2.22 Å", "H1, H2, H3, H4, H5, H6, H7, H8, H9, H10 and H11": "1 C at 1.08 Å", "Re": "3 C (2 at 1.90 and 1 at 1.91 Å), 1 O at 2.11 Å and 2 N at 2.18 and 2.22 Å [ReC₃ON₂ octahedron, uneven bonds, angles 77 to 96°]", "C1": "3 C (2 at 1.41 and 1 at 1.42 Å)", "C2, C6, C7, C8, C10, C13, C15 and C17": "1 H at 1.08 Å and 2 C at 1.37 to 1.41 Å (C–C–C 119 to 122°)", "C3, C11 and C16": "1 O at 1.16 Å and 1 Re at 1.90 to 1.91 Å (O–C–Re 176 to 180°)", "C4, C9 and C12": "1 H at 1.08 Å, 1 N at 1.33 to 1.35 Å and 1 C at 1.38 to 1.40 Å (N–C–C 122 to 123°)", "C5": "1 N at 1.37 Å and 2 C at 1.42 Å", "C14": "1 O at 1.32 Å and 2 C at 1.39 and 1.42 Å", "O1, O2 and O4": "1 C at 1.16 Å", "O3": "1 C at 1.32 Å and 1 Re at 2.11 Å (C–O–Re 115°)"}, "lowest_mixture_of_other_formulas": [{"formula": "C", "share_of_atoms": 0.45}, {"formula": "(NH4)2CO3·H2O", "space_group": "Pnma", "share_of_atoms": 0.364, "formation_energy_eV_per_atom": -0.855, "structure_is_from": "OQMD"}, {"formula": "NH3·H2O", "space_group": "Pbca", "share_of_atoms": 0.1, "formation_energy_eV_per_atom": -0.675}, {"formula": "Re2C", "space_group": "P6_3/mmc", "share_of_atoms": 0.043, "formation_energy_eV_per_atom": -0.104, "structure_is_from": "the Materials Project"}, {"formula": "H2O", "space_group": "R-3", "share_of_atoms": 0.043, "formation_energy_eV_per_atom": -1.067, "structure_is_from": "the Materials Project"}], "energy_above_that_mixture_meV_per_atom": 207}, "structure": {"cell": {"a": 6.918, "b": 9.167, "c": 12.251, "alpha": 87.1, "beta": 81.72, "gamma": 77.07}, "sites": [["N", "2i", -0.0008, 0.3322, 0.1756], ["N", "2i", 0.1138, 0.7446, 0.5947], ["H", "2i", 0.0258, 0.3869, 0.6723], ["H", "2i", 0.0646, 0.1714, 0.9216], ["H", "2i", 0.1789, 0.135, 0.3756], ["H", "2i", 0.2796, 0.2136, 0.5447], ["H", "2i", 0.2701, 0.6433, 0.055], ["H", "2i", 0.2712, 0.1837, 0.1448], ["H", "2i", 0.3209, 0.5262, 0.3773], ["H", "2i", 0.3978, 0.6182, 0.5515], ["H", "2i", 0.4279, 0.1238, 0.8504], ["H", "2i", 0.4565, 0.3781, 0.0716], ["H", "2i", 0.4184, 0.6761, 0.2363], ["Re", "2i", 0.1877, 0.8188, 0.7508], ["C", "2i", 0.0141, 0.4062, 0.8778], ["C", "2i", 0.0136, 0.6495, 0.4026], ["C", "2i", 0.0224, 0.0065, 0.2442], ["C", "2i", 0.0724, 0.2099, 0.4321], ["C", "2i", 0.1056, 0.5231, 0.8312], ["C", "2i", 0.1278, 0.2545, 0.5269], ["C", "2i", 0.1332, 0.2605, 0.8846], ["C", "2i", 0.1941, 0.5557, 0.0873], ["C", "2i", 0.1939, 0.3001, 0.1398], ["C", "2i", 0.206, 0.6017, 0.4299], ["C", "2i", 0.2475, 0.8719, 0.8884], ["C", "2i", 0.2505, 0.6521, 0.5259], ["C", "2i", 0.2969, 0.4103, 0.0967], ["C", "2i", 0.3126, 0.4952, 0.7877], ["C", "2i", 0.3341, 0.2349, 0.8442], ["C", "2i", 0.3729, 0.9289, 0.6757], ["C", "2i", 0.4239, 0.3492, 0.7952], ["O", "2i", 0.1579, 0.905, 0.24], ["O", "2i", 0.2838, 0.9052, 0.9722], ["O", "2i", 0.3881, 0.6075, 0.743], ["O", "2i", 0.4871, 0.9943, 0.6305]], "relaxed_in": "r²SCAN+rVV10", "before_relaxation": {"source": "a measured one from the Crystallography Open Database", "space_group": "P-1", "cell": {"a": 7.089, "b": 9.418, "c": 12.493, "alpha": 87.77, "beta": 82.66, "gamma": 75.22}, "sites": [["N", "2i", 0.009, 0.3342, 0.1768], ["N", "2i", 0.1018, 0.7371, 0.598], ["H", "2i", 0.0114, 0.3744, 0.6621], ["H", "2i", 0.0813, 0.1917, 0.9115], ["H", "2i", 0.1786, 0.1591, 0.3859], ["H", "2i", 0.2525, 0.2263, 0.5463], ["H", "2i", 0.254, 0.6197, 0.0607], ["H", "2i", 0.2711, 0.2063, 0.1446], ["H", "2i", 0.3026, 0.5463, 0.3866], ["H", "2i", 0.3659, 0.6188, 0.5482], ["H", "2i", 0.4059, 0.145, 0.8476], ["H", "2i", 0.4286, 0.3822, 0.0766], ["H", "2i", 0.4554, 0.6723, 0.23], ["Re", "2i", 0.168, 0.809, 0.7517], ["C", "2i", 0.0119, 0.4107, 0.8752], ["C", "2i", 0.017, 0.6535, 0.4034], ["C", "2i", 0.0368, 0.0127, 0.2452], ["C", "2i", 0.0797, 0.2191, 0.4322], ["C", "2i", 0.0976, 0.5227, 0.83], ["C", "2i", 0.1252, 0.259, 0.5283], ["C", "2i", 0.1335, 0.2673, 0.8813], ["C", "2i", 0.191, 0.5491, 0.0899], ["C", "2i", 0.1981, 0.3032, 0.1412], ["C", "2i", 0.2027, 0.6068, 0.4321], ["C", "2i", 0.2267, 0.8658, 0.8865], ["C", "2i", 0.2391, 0.6508, 0.5293], ["C", "2i", 0.2941, 0.4087, 0.0987], ["C", "2i", 0.299, 0.4933, 0.7889], ["C", "2i", 0.327, 0.24, 0.8428], ["C", "2i", 0.3472, 0.9141, 0.68], ["C", "2i", 0.4117, 0.3505, 0.7962], ["O", "2i", 0.1645, 0.9084, 0.2404], ["O", "2i", 0.2628, 0.9, 0.9659], ["O", "2i", 0.3697, 0.6022, 0.7457], ["O", "2i", 0.4582, 0.973, 0.6377]]}}, "measured": ["Measured at an unlisted temperature: a = 7.089 Å, b = 9.418 Å, c = 12.493 Å, α = 87.77°, β = 82.66° and γ = 75.22° (Czerwieniec et al., Journal of the Chemical Society, Dalton Transactions, 2001; COD 7010629). The relaxed volume is 6.3% smaller. In the measured cell, the relaxed fractional coordinates put the farthest atom 0.32 Å from its measured place. One C atom's nearest O in the measured crystal lies at 1.13 Å, and in the relaxed one those two lie 1.16 Å apart. Either the calculation or the measurement may be at fault, since published coordinates are often much less sure than the cell."], "notes_on_the_results": {"notes": ["DFT reaches this structure both by itself and after a learned potential has taken the relaxation's first steps. No distortion of lower symmetry was looked for, except any that an order of spins or orbitals brings, so the crystal may be unstable against one.", "Its volume ends 6% smaller than in the measured structure from which it began. The calculation leaves out thermal and zero-point expansion.", "The strongest bonds, judged by their lengths, form separate ReC₁₇O₄N₂H₁₁ groups, and the shortest contact between those is H–H at 2.25 Å. Between atoms other than H it is C–O at 3.11 Å.", "No moments survive from a start with parallel spins.", "The band gap is direct, at the zone-boundary point k = (0.5, 0, 0). The valence bands are as high at the zone-boundary point k = (0.5, 0, 0.5), to within 0.01 eV. Here k is in the reciprocal axes of the conventional cell."]}, "run_times": {"relaxation_and_ground_state": ["The learned potential PET-MAD, first guess at the structure, which DFT may not use (70 atoms): 39 s on 4 vCPUs (AMD EPYC).", "r²SCAN+rVV10 single point, 3 runs (70 atoms, 12 k-points): from 8 s to 14 s (both of those: spin-polarised) on 16 vCPUs, summing to 35 s.", "r²SCAN+rVV10 relaxation, 5 runs (70 atoms): from 14 s (18 k-points, 2 steps) to 47 s (12 k-points, 14 steps) on 16 vCPUs (Intel Xeon), summing to 2.6 min.", "r²SCAN+rVV10 single point with band energies, 2 runs (70 atoms, 18 k-points): 33 s (bands at 68 k-points) and 89 s (bands at 45 k-points) on 16 vCPUs (Intel Xeon).", "r²SCAN+rVV10+SOC single point with band energies (70 atoms, 12 k-points, bands at 12 k-points): 35 s on 16 vCPUs (Intel Xeon).", "Together these used 95 vCPU-minutes."]}}